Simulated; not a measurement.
{"formula": "Ru2Sb3P", "space_group": "Pm", "property": "elastic stiffness", "method": {"name": "r²SCAN, from the stresses under strains of about 1% with the atoms relaxed, at 0 K", "program": "dft", "known_error": "In our tests of r²SCAN on semiconductors and insulators without moments, the bulk modulus was typically 6% from the measured one (167 crystals), and the shear modulus 4%, mostly too high (57). The strained cells have tetrahedra with Blöchl's correction."}, "notes": ["The constants are the independent ones, in Voigt's notation, with x along a and y in the plane of a and b.", "The first three moduli are a polycrystal's, as Hill's means of Reuss's and Voigt's bounds, and they give the sound speeds and the Debye temperature. The hydrostatic bulk modulus is a single crystal's, in the limit of zero pressure. The minimum conductivity is Cahill's estimate of what vibrations alone would carry in the same solid fully disordered, at high temperature, and isn't the crystal's.", "An elastically stable crystal can still have unstable vibrations.", "The values leave out spin–orbit coupling."], "caution": "The crystal's structure or ground state is in some doubt; see the notes after the results.", "structure": {"cell": {"a": 5.785, "b": 3.141, "c": 6.535, "beta": 92.05}, "sites": [["Ru", "1a", 0, 0, 0], ["Ru", "1b", 0.4575, 0.5, 0.4652], ["Sb", "1a", 0.1529, 0, 0.6305], ["Sb", "1a", 0.7867, 0, 0.3438], ["Sb", "1b", 0.6365, 0.5, 0.8585], ["P", "1b", 0.2821, 0.5, 0.1288]], "relaxed_in": "r²SCAN", "starting_structure": "a calculated one from the Open Quantum Materials Database"}, "values": {"bulk_modulus_GPa": 136, "shear_modulus_GPa": 93.2, "young_modulus_GPa": 228, "poisson_ratio": 0.22, "elastically_stable": true, "elastic_constants_GPa": {"C11": 259, "C12": 87.7, "C13": 94.0, "C22": 228, "C23": 39.3, "C33": 312, "C44": 60.1, "C55": 126, "C66": 107, "C15": -2.4, "C25": -2.3, "C35": -9.4, "C46": -0.3}, "density_g_per_cm3": 8.37, "hydrostatic_bulk_modulus_GPa": 135, "bulk_modulus_bounds_GPa": [135, 138], "shear_modulus_bounds_GPa": [89.2, 97.2], "universal_anisotropy_index": 0.47, "bulk_over_shear_modulus": 1.46, "young_moduli_along_x_y_z_GPa": [205, 198, 277], "linear_compressibilities_along_x_y_z_per_TPa": [1.95, 3.26, 2.21], "longitudinal_sound_speed_km_per_s": 5.58, "transverse_sound_speed_km_per_s": 3.34, "mean_sound_speed_km_per_s": 3.69, "debye_temperature_K": 406, "minimum_lattice_thermal_conductivity_W_per_m_K": 0.93}, "ground_state": {"method": "r²SCAN", "program": "dft", "energy_above_hull_meV_per_atom": 88, "magnetic_order": "none"}, "notes_on_the_results": {"notes": ["The remaining notes are on the crystal's structure and ground state.", "In r²SCAN, a gap as narrow as this crystal's is often half the real one, or less."]}, "run_times": {"this_property": ["r²SCAN relaxation in a fixed cell for the elastic constants, 8 runs (6 atoms, 2,904 k-points): from 43 s to 1.8 min (both of those: 5 steps) on 16 vCPUs (AMD EPYC), summing to 9.2 min."]}}